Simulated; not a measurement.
{"formula": "CoTiNbO6", "space_group": "P4_2nm", "property": "spin–orbit splittings at the band edges", "method": {"name": "r²SCAN with spin–orbit coupling", "program": "dft", "known_error": "In our tests on 11 semiconductors with no atom heavier than tellurium, r²SCAN's split-off energies were typically 5% under the measured ones (in Carrier and Wei, arXiv:cond-mat/0403409), while its gaps are usually too narrow, and its spin splittings have had only one test against measurement (Sakano et al., arXiv:1205.3005)."}, "notes": ["The bands, and so the gap, were made self-consistent with spin–orbit coupling, with no atom moved.", "Coordinates of k are in the reciprocal axes of the conventional cell.", "The remaining notes are on the crystal's structure and ground state.", "In a compound of low-spin Fe, Co or Ni without moments, the gap in r²SCAN+U can be too wide as well as too narrow."], "structure": {"cell": {"a": 4.577, "c": 8.878}, "sites": [["Co", "2a", 0, 0, 0], ["Ti", "2a", 0, 0, 0.3297], ["Nb", "2a", 0, 0, 0.666], ["O", "4c", 0.1908, 0.1908, 0.1644], ["O", "4c", 0.1956, 0.1956, 0.8374], ["O", "4c", 0.2013, 0.2013, 0.5009]], "relaxed_in": "r²SCAN+U (U = 2.3 eV on Co and 1.4 eV on Ti)", "starting_structure": "a calculated one from the Alexandria database"}, "values": {"r²SCAN_gap_without_the_coupling_eV": 0.82, "r²SCAN_gap_with_the_coupling_eV": 0.82, "valence_top_at": "near k = (0.5, 0.5, 0.12)", "conduction_bottom_at": "Γ", "valence_spin_splitting_meV": 0, "conduction_spin_splitting_meV": 0, "conduction_spin_splitting_coefficient_α_eV_Å": "under 0.05"}, "ground_state": {"method": "r²SCAN+U", "program": "dft", "energy_above_hull_meV_per_atom": 57, "magnetic_order": "none"}, "notes_on_the_results": {"notes": ["Without the coupling, neither edge is a threefold level that lies clear of the other bands, so no split-off energy is given.", "Spins at the valence edge: the band's two branches lie within 1 meV of each other. The edge lies 0.088 Å⁻¹ from M, where time reversal makes them meet, and 5.2 meV higher than the band there. That is more than the splitting, so the edge has been moved by something else, and no linear coefficient describes it.", "Spins at the conduction edge: the band's two branches lie within 1 meV of each other. Near Γ they have no splitting that is linear in k, or one with a coefficient under 0.05 eV Å."]}, "run_times": {"this_property": ["r²SCAN single point, 2 runs (18 atoms): 11 s (75 k-points) and 27 s (192 k-points) on 4 vCPUs (Intel Xeon).", "r²SCAN single point with band energies (18 atoms, 128 k-points, bands at 72 k-points): 24 s on 16 vCPUs (Intel Xeon).", "r²SCAN single point with band energies (18 atoms, 128 k-points, bands at 12 k-points): 25 s on 4 vCPUs (Intel Xeon).", "r²SCAN+SOC single point with band energies (18 atoms, 72 k-points, with a search for the band edges over many further k-points): 86 s on 16 vCPUs (Intel Xeon).", "Together these used 34 vCPU-minutes."]}}